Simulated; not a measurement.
{"formula": "NaCoPu2N4", "space_group": "Cmcm", "property": "band gap", "method": {"name": "HSE06, without phonons or spin–orbit coupling", "program": "dft", "known_error": "We have no test on such magnets, and in our tests on four magnetic dioxides of actinides HSE06 missed the measured gap by 0.3 eV on average."}, "notes": ["Whether the gap is direct is judged in the zone of the magnetic cell, which is twice as large as the crystal's primitive cell and folds its bands.", "HSE06 can open a false gap in a magnetic chalcogenide, pnictide or intermetallic compound of V, Cr, Fe, Co or Ni that is really a metal, or make a real gap far too wide: in one of our tests three times the measured one.", "HSE06 with spin–orbit coupling isn't set up here for magnets.", "Spin–orbit coupling, which is left out, splits a partly filled f shell, and may change this gap markedly.", "The remaining notes are on the crystal's structure and ground state.", "One of its competing phases is an azide, and r²SCAN makes azides too stable beside N₂. So an azide can seem stable though the real one would release energy by giving off N₂.", "A partly filled 5f shell has several states in r²SCAN, and a calculation can end in one that is up to 0.1 eV per atom above the lowest, with another gap and another ranking of the magnetic orders. In our tests, r²SCAN's volumes for metals with moments on plutonium ran from 6% too small to 10% too large.", "The ground state's moments on plutonium are the spins alone, without the orbital moments that spin–orbit coupling brings. The real moments on plutonium, and their order, may be quite different, and in many such metals they vanish.", "DFT can miss strong correlation in the 5f bands of plutonium, so the real states at the Fermi level may be quite different.", "r²SCAN can give a metal moments that are too large, or that the real one lacks, and can choose the wrong order.", "r²SCAN puts the magnetic metals Cr, Fe and Co too low in energy beside many of their compounds, so this crystal's energy above the hull may be too high."], "caution": "Some of these results are doubtful; see the notes after them.", "values": {"band_gap_eV": 0.27, "gap_type": "direct", "least_direct_gap_eV": 0.27, "band_gap_with_spin_orbit_eV": null}, "structure": {"cell": {"a": 3.506, "b": 11.695, "c": 11.597}, "sites": [["Na", "4c", 0, 0.0772, 0.25], ["Co", "4c", 0, 0.813, 0.25], ["Pu", "8f", 0, 0.3681, 0.0509], ["N", "4a", 0, 0, 0], ["N", "4c", 0, 0.3825, 0.25], ["N", "8f", 0, 0.246, 0.5996]], "relaxed_in": "r²SCAN", "starting_structure": "a calculated one from the Alexandria database"}, "ground_state": {"method": "r²SCAN", "program": "dft", "energy_above_hull_meV_per_atom": 87, "band_gap_eV": 0.0, "band_gap_with_spin_orbit_eV": 0.0, "magnetic_order": "antiferromagnetic"}, "notes_on_the_results": {"notes": ["HSE06's state is the lower of two that were found with the d or f orbitals filled differently, by 42 meV per atom.", "The remaining notes are on the crystal's structure and ground state.", "Without a U, r²SCAN may turn an insulating nitride with moments into a metal: in our tests HSE06 opened a gap of over 0.3 eV in 12 of 40 such metals."]}, "run_times": {"this_property": ["HSE06 single point with band energies, 5 runs (32 atoms, 32 k-points, spin-polarised): from 24 min to 46 min (both of those: bands at 7 k-points) on 32 vCPUs, summing to 2.8 h.", "PBEsol+U single point, 2 runs (32 atoms, 6 k-points, spin-polarised): 99 s to 3.3 min each on 4 vCPUs (AMD EPYC).", "PBEsol+U search for the lowest filling of the orbitals (32 atoms, 6 k-points, spin-polarised, light settings): 15 min on 4 vCPUs (AMD EPYC).", "Together these used 91 vCPU-hours."]}}